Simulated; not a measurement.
{"what": "The passage of one Sb atom through monolayer 1H-MoTe₂ with one Te vacancy in the upper face.", "series": ["Metals through monolayer 1H-MoTe₂ with one Te vacancy in the upper face (the metal changes)", "Sb through openings in monolayer 1H-MoTe₂ (the opening changes)", "Sb through sheets with one chalcogen vacancy in the upper face (the sheet changes)"], "method": "Plane-wave PAW DFT in our DFT code, with a smooth cutoff about 450 eV, Gaussian smearing of 0.01 eV, a dipole correction and a search for lower electronic states at each minimum and top. Structures, and every value that names no other method, are from r²SCAN+rVV10 on Γ alone, at its own lattice constant. The values of HSE06+rVV10, rev-vdW-DF2, RPBE are single points at those structures, and not their own minima or saddles. HSE06's rVV10 has our DFT code's own fitted damping. RPBE has no dispersion. Each value under energies includes the change that r²SCAN+rVV10 gave on a Γ-centred 3×3 k-mesh. The periodic cell is neutral, with one guest, and the sheet free-standing, with no substrate, metal film or field. Energies are static, with no zero-point or thermal terms, and with collinear spin and no spin–orbit coupling.", "search": "The learned potential PET-MAD-S 1.6 proposed the structures: it dropped the atom on up to ten spots of each face (or of one, where they're alike) and put it at 16 random places in the sheet, all within 2.6 Å of the defect's middle, and relaxed 14 ways through, of which 2 had their minima relaxed in DFT. The minima and tops given here were then relaxed in r²SCAN+rVV10, with every atom free and the cell fixed, the tops by a climbing elastic band. The atom was also dropped into the widest channel in r²SCAN+rVV10 itself. The path is the lowest over all those hops, which may be joined through copies by symmetry. Hops that looked far lower than the highest weren't climbed. No path was tried on which the atom stays behind in place of one of the sheet's, so a lower route may exist.", "lab_check": "The barriers are unchecked, as we found no measured one for a metal's passage through a known opening. Against related measurements, mostly on supported sheets or bulk crystals, r²SCAN+rVV10 missed two of our marks. Taking a top under the free atom's energy plus 0.3 eV as passable, it gave 4 of 5 reported outcomes (3 of them inferred with DFT's help), but not the only one that was blocked, Au at bilayer silica. For K on graphene it gave a binding 46% (0.46 eV) stronger, and a height just over 7% lower, than those on graphite, against marks of 25% and 7%. It met our marks on 6 bond lengths in graphene's holes (1.2% off on average; 4 are EXAFS fits of N-doped carbon powders) and on adatoms' sites and magnetism (5 of 6 right, but not Co's site).", "known_errors": "The search can miss a lower path or minimum. A second one, with other random starts and twice the effort, moved 5 of 58 random cases' barriers by over 0.1 eV: one down by 0.4 eV (53%), and four up by 8 to 14%. Another learned potential led DFT to a barrier over 0.1 eV lower in 2 of 27 (by 4 to 5%), and to such a deeper minimum in 1 of 28 (by 7% of its binding). Cells about twice as large moved 10 barriers by 0.05 eV on average (1.5% of their mean, but 45% of the smallest), and their binding energies by up to 7%, though the cases that depend most on the k-mesh weren't among them. In 4 cases VASP, on the same structures, differed by up to 0.02 eV in the barrier (at most 8%) and up to 0.13 eV in the binding energy (29% of that one).", "definitions": "A minimum counts if the guest has pulled none of the sheet's atoms from its place and lies within 3.4 Å of the defect's axis, or else only where no other was found. A landing is the lowest such one that an atom dropped from that side relaxed into, which can lie within the sheet, or at which the proposed paths stopped at over 2.3 Å from the middle on that side, if the way from there has the same top. A barrier is the path's top over that landing, so it leaves out the energy to get away again afterwards. The binding energy is the free atom's and the empty sheet's, less that of the deepest minimum that counts, which needn't lie on the path. A height is over the sheet's middle plane, as that lies about the atom. The solid metal is rhombohedral Sb.", "empty_sheet": {"cell": "Mo21Te41", "unstrained_lattice_constant_A": 3.54, "faces_are_alike": false, "widest_straight_channel_radius_to_the_nuclei_A": 1.93, "cell_moment_muB": {"r²SCAN+rVV10": 0.0, "HSE06+rVV10": 0.0, "rev-vdW-DF2": 0.0, "RPBE": 0.0}, "highest_filled_and_lowest_empty_level_from_the_upper_vacuum_eV": {"r²SCAN+rVV10": [-5.1, -4.12], "HSE06+rVV10": [-5.35, -3.97]}, "about": "This is the lowest form that was found from starts near the plain cut. One whose atoms have hopped to other sites could be lower.", "largest_move_as_the_opening_relaxed_A": 0.22}, "free_atom_moment_muB": {"r²SCAN+rVV10": 3.0, "HSE06+rVV10": 3.0, "rev-vdW-DF2": 3.0, "RPBE": 3.0}, "energies": {"barrier_from_above_eV": {"r²SCAN+rVV10": 5.56, "HSE06+rVV10": 5.56, "rev-vdW-DF2": 5.36, "RPBE": 5.21}, "barrier_from_below_eV": {"r²SCAN+rVV10": 1.9, "HSE06+rVV10": 1.87, "rev-vdW-DF2": 1.44, "RPBE": 1.7}, "binding_energy_eV": {"r²SCAN+rVV10": 4.06, "HSE06+rVV10": 4.58, "rev-vdW-DF2": 4.1, "RPBE": 3.12}, "top_over_the_free_atom_eV": {"r²SCAN+rVV10": 1.5, "HSE06+rVV10": 0.98, "rev-vdW-DF2": 1.27, "RPBE": 2.09}, "deepest_minimum_over_the_solid_metal_eV": {"r²SCAN+rVV10": -1.27}, "top_over_the_solid_metal_eV": {"r²SCAN+rVV10": 4.29}, "deepest_minimum_over_an_adatom_on_the_perfect_sheet_eV": {"r²SCAN+rVV10": -3.66, "HSE06+rVV10": -4.09, "rev-vdW-DF2": -3.52, "RPBE": -3.14}, "top_over_an_adatom_on_the_perfect_sheet_eV": {"r²SCAN+rVV10": 1.91, "HSE06+rVV10": 1.47, "rev-vdW-DF2": 1.84, "RPBE": 2.07}}, "agreement": {"barrier_from_above": "The 4 functionals span 0.35 eV (6% of r²SCAN+rVV10's value), and agree on the sign.", "binding_energy": "The 4 functionals span 1.46 eV (36% of r²SCAN+rVV10's value), and agree on the sign.", "top_over_the_free_atom": "The 4 functionals span 1.11 eV (74% of r²SCAN+rVV10's value), and agree on the sign."}, "rates": {"about": "log₁₀ of the passages a second of an atom at the upper landing, by Arrhenius's law with an assumed, and not calculated, attempt frequency of 10¹³ per second. It leaves out getting away on the far side, and the atom's leaving by easier ways.", "at_100_C": {"r²SCAN+rVV10": -62.1, "HSE06+rVV10": -62.1, "rev-vdW-DF2": -59.4, "RPBE": -57.4, "spread_in_decades": 4.7}, "at_400_C": {"r²SCAN+rVV10": -28.6, "HSE06+rVV10": -28.6, "rev-vdW-DF2": -27.1, "RPBE": -26.0, "spread_in_decades": 2.6}}, "landing_from_above": {"height_A": 1.92, "nearest_neighbours_A": {"Mo": [2.77, 2.77, 2.77]}, "guest_hirshfeld_moment_muB": 0.05, "guest_bader_charge_e": -0.13, "largest_move_of_a_sheet_atom_A": 0.17, "cell_moment_muB": {"r²SCAN+rVV10": 1.0, "HSE06+rVV10": 1.0, "rev-vdW-DF2": 1.0, "RPBE": 1.0}, "highest_filled_and_lowest_empty_level_from_the_upper_vacuum_eV": {"r²SCAN+rVV10": [-5.1, -4.89], "HSE06+rVV10": [-5.34, -4.84]}}, "landing_from_below": {"height_A": -4.43, "nearest_neighbours_A": {"Te": [2.81]}, "guest_hirshfeld_moment_muB": 1.69, "guest_bader_charge_e": 0.19, "largest_move_of_a_sheet_atom_A": 0.74, "cell_moment_muB": {"r²SCAN+rVV10": 3.0, "HSE06+rVV10": 3.0, "rev-vdW-DF2": 1.0, "RPBE": 3.0}, "highest_filled_and_lowest_empty_level_from_the_upper_vacuum_eV": {"r²SCAN+rVV10": [-4.95, -4.34], "HSE06+rVV10": [-5.33, -4.31]}}, "top_of_the_path": {"height_A": -1.9, "nearest_neighbours_A": {"Mo": [2.65], "Te": [2.69, 2.72, 2.91]}, "guest_hirshfeld_moment_muB": 0.1, "guest_bader_charge_e": 0.19, "sheet_bonds_opened": ["Mo–Te from 2.68 to 3.66 Å", "Mo–Te from 2.71 to 4.62 Å"], "sheet_bonds_made": ["Mo–Mo from 3.50 to 2.83 Å", "Mo–Te from 4.31 to 2.99 Å"], "largest_move_of_a_sheet_atom_A": 1.11, "cell_moment_muB": {"r²SCAN+rVV10": 1.0, "HSE06+rVV10": 1.0, "rev-vdW-DF2": 1.0, "RPBE": 1.0}, "highest_filled_and_lowest_empty_level_from_the_upper_vacuum_eV": {"r²SCAN+rVV10": [-4.68, -4.36], "HSE06+rVV10": [-4.91, -4.35]}, "energy_of_bending_the_sheet_alone_eV": 4.65}, "path": {"about": "From above to below, in r²SCAN+rVV10, without the finer mesh. Energies count from the landing from above, and the images' include the smearing's entropy.", "steps": [{"minimum_eV": 0.0, "height_A": 1.92, "nearest_neighbours_A": {"Mo": [2.77, 2.77, 2.77]}}, {"hop": "climbed", "top_eV": 5.5, "images_height_A": [1.92, 2.16, 1.7, 0.8, 0.21, -0.34, -0.96, -1.9, -2.75], "images_eV": [0.0, 2.3, 2.55, 2.97, 2.97, 4.18, 4.68, 5.5, 4.91], "images_cell_moment_muB": [1.0, 1.0, 1.0, 1.0, 1.0, 1.0, 1.0, 1.0, 1.0]}, {"minimum_eV": 4.91, "height_A": -2.75, "nearest_neighbours_A": {"Te": [2.74, 2.77, 2.8], "Mo": [3.04]}}, {"hop": "climbed", "top_eV": 4.94, "images_height_A": [-2.75, -2.82, -2.92, -3.32, -3.68, -4.07, -4.35, -4.44], "images_eV": [4.91, 4.94, 4.71, 4.56, 4.23, 3.98, 3.72, 3.69], "images_cell_moment_muB": [1.0, 1.0, 1.0, 1.0, 1.0, 3.0, 3.0, 3.0]}, {"minimum_eV": 3.69, "height_A": -4.43, "nearest_neighbours_A": {"Te": [2.81]}}], "crosses_this_far_from_the_axis_A": 1.8, "higher_paths_tops_eV": [5.57]}, "structures": {"about": "Cartesian positions in Å, from r²SCAN+rVV10, of the guest and of 24 of the sheet's atoms about its way.", "cell": [[15.928, 3.065, 0.0], [-10.619, 12.261, 0.0], [0.0, 0.0, 18.0]], "empty": ["Mo -1.62 0.94 -0.09", "Te 0.00 0.00 -2.02", "Mo -3.53 4.06 0.01", "Te -1.71 2.95 1.76", "Te -1.78 3.03 -1.82", "Mo 3.49 -2.02 -0.03", "Mo 1.62 0.93 -0.09", "Te 3.41 0.00 1.76", "Te 3.51 0.03 -1.82", "Mo 0.00 4.03 -0.03", "Te 1.71 2.94 1.76", "Te 1.78 3.02 -1.81", "Mo 3.53 4.06 0.02", "Mo -3.49 -2.02 -0.03", "Te -1.70 -2.95 1.76", "Te -1.73 -3.06 -1.82", "Mo -5.28 1.03 0.02", "Te -3.40 0.01 1.76", "Te -3.51 0.03 -1.81", "Te -5.29 3.06 1.82", "Te -5.32 3.07 -1.76", "Mo -0.01 -1.87 -0.09", "Te 1.69 -2.94 1.76", "Te 1.72 -3.06 -1.81"], "landing_from_above": ["Sb 0.00 0.00 1.89", "Mo -1.73 1.02 -0.02", "Te 0.00 0.00 -1.84", "Mo -3.54 4.08 0.00", "Te -1.77 3.05 1.80", "Te -1.78 3.07 -1.81", "Mo 3.51 -2.03 -0.01", "Mo 1.76 0.96 -0.04", "Te 3.51 -0.01 1.80", "Te 3.55 -0.01 -1.83", "Mo -0.03 4.10 0.00", "Te 1.74 3.02 1.77", "Te 1.76 3.06 -1.79", "Mo 3.53 4.09 0.00", "Mo -3.55 -2.03 0.00", "Te -1.74 -3.03 1.77", "Te -1.76 -3.05 -1.78", "Mo -5.30 1.03 0.00", "Te -3.51 0.01 1.79", "Te -3.54 0.01 -1.80", "Te -5.31 3.07 1.80", "Te -5.32 3.07 -1.79", "Mo 0.06 -2.00 -0.03", "Te 1.76 -3.04 1.81", "Te 1.78 -3.08 -1.83"], "landing_from_below": ["Sb 0.01 0.04 -4.09", "Mo -2.07 1.17 -0.08", "Te 0.00 0.01 -1.28", "Mo -3.43 4.15 -0.01", "Te -1.76 3.03 1.84", "Te -1.78 3.12 -1.91", "Mo 3.41 -1.97 -0.01", "Mo 2.07 1.17 -0.08", "Te 3.51 -0.01 1.85", "Te 3.59 -0.03 -1.92", "Mo 0.00 3.95 -0.01", "Te 1.76 3.03 1.84", "Te 1.78 3.13 -1.91", "Mo 3.43 4.15 -0.01", "Mo -3.41 -1.97 -0.01", "Te -1.76 -3.03 1.86", "Te -1.80 -3.09 -1.90", "Mo -5.30 0.88 -0.01", "Te -3.51 -0.01 1.85", "Te -3.60 -0.03 -1.92", "Te -5.28 3.04 1.70", "Te -5.29 3.05 -1.70", "Mo 0.00 -2.34 -0.06", "Te 1.76 -3.03 1.85", "Te 1.80 -3.09 -1.90"], "top_of_the_path": ["Sb -1.25 1.19 -2.15", "Mo -1.70 -0.15 0.08", "Te 0.73 -0.55 -2.64", "Mo -3.61 4.12 -0.08", "Te -1.71 2.58 1.22", "Te -1.90 3.84 -2.23", "Mo 3.61 -2.06 -0.05", "Mo 1.74 0.79 -0.38", "Te 3.36 0.02 1.66", "Te 3.78 -0.02 -1.90", "Mo 0.01 4.18 -0.24", "Te 1.61 2.84 1.51", "Te 1.84 3.07 -1.96", "Mo 3.52 4.08 -0.02", "Mo -3.77 -2.08 0.09", "Te -1.60 -2.66 1.71", "Te -1.77 -2.92 -1.67", "Mo -5.41 1.08 0.08", "Te -3.70 -0.02 1.91", "Te -3.82 -0.12 -1.77", "Te -5.25 3.11 1.86", "Te -5.40 3.08 -1.77", "Mo 0.32 -1.85 -0.22", "Te 1.78 -2.93 1.78", "Te 1.96 -3.25 -1.88"]}, "run_times": ["relaxation with r²SCAN+rVV10 in our DFT code (3 atoms): 9 s on 8 vCPUs (AMD EPYC).", "starting structures, relaxed by the learned potential PET-MAD-S 1.6 (62 atoms): 33 s on 4 vCPUs (AMD EPYC).", "r²SCAN+rVV10 relaxations in our DFT code, with searches for lower electronic states, 27 runs (62 to 63 atoms): 121 to 1,777 s each on 16 vCPUs (AMD EPYC, AMD EPYC 9755, Intel Xeon).", "a search for resting places and paths, by the learned potential PET-MAD-S 1.6 (63 atoms): 1,528 s on 8 vCPUs (AMD EPYC).", "r²SCAN+rVV10 climbing elastic band in our DFT code, with a search for lower electronic states at its top, 4 runs (63 atoms): 3,014 to 5,134 s each on 16 vCPUs (AMD EPYC, Intel Xeon).", "single points in our DFT code, with searches for lower electronic states, by r²SCAN+rVV10, rev-vdW-DF2, RPBE, 5 runs (1 to 63 atoms): 48 to 4,102 s each on 16 vCPUs (AMD EPYC, Intel Xeon).", "HSE06+rVV10 single point in our DFT code, started from r²SCAN+rVV10's, with searches for lower electronic states, 3 runs (63 atoms): 49 to 80 s each on one H100.", "single points in our DFT code, with searches for lower electronic states, by r²SCAN+rVV10 (62 atoms): 3,049 s on 16 vCPUs (Intel Xeon).", "HSE06+rVV10 single point in our DFT code, started from r²SCAN+rVV10's, with searches for lower electronic states, 2 runs (1 to 62 atoms): 15 to 49 s each on one H200.", "r²SCAN+rVV10 relaxation of the solid metal in our DFT code (2 atoms): 16 s on 8 vCPUs (AMD EPYC)."]}